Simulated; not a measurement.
{"title": "H(g) + NH₂* → NH* + H₂(g), at a surface C atom on otherwise H-covered diamond(111)", "sort": "abstraction by a radical", "process": "epitaxy on diamond from the vapour, or its doping, pretreatment or contamination", "equation": "H(g) + NH₂* → NH* + H₂(g)", "surface": "H-covered diamond(111): unreconstructed. Each dangling bond bears H, except at the reacting site. The site is two neighbouring top atoms (C and C), of which the first bears NH₂ and the second H. The step takes place at the first of those two atoms. In the equation, * marks a group on the surface.", "molecules": ["atomic hydrogen"], "series": [{"series": "abstraction by a radical, as the reaction changes (crystal: diamond; face: (111); cover of the other sites: H; other atom's group: H; at a surface C atom)", "what_changes": "the reaction", "here": "H(g) + NH₂* → NH* + H₂(g)"}, {"series": "abstraction by a radical, as the face changes (reaction: H(g) + NH₂* → NH* + H₂(g); crystal: diamond; cover of the other sites: H; other atom's group: H; at a surface C atom)", "what_changes": "the face", "here": "(111)"}], "method": {"slab": "The slab has 6 atomic layers, and was built at the bulk's r²SCAN+rVV10 lattice constants. Its lowest two layers are held, as is the underside's ending of H. The top's reconstruction and cover were chosen, and weren't tested against others. For this record DFT relaxed all but the 48 held atoms of the slab's 130 (C₉₆H₃₃N), in a periodic cell of 10.06 by 10.06 Å at 120° (0.88 nm²) that is 22.5 Å high.", "dft": "Plane-wave PAW DFT in our DFT code, with a cutoff of 510 eV (around which the plane waves fade out), a 2×2 mesh of k-points shifted from Γ by 0.5 and 0.5 of a step, Gaussian smearing of 0.02 eV and a dipole correction. Each gas is one molecule in a box, at the same cutoff. Structures were converged on r²SCAN+rVV10's own forces, to 0.03 eV/Å unless a doubt says otherwise, by our optimiser, in which a learned potential only chooses the next point. Each energy is then a single point with a search for lower electronic states, magnetic ones included. The values in HSE06-D3(BJ), rev-vdW-DF2 and RPBE are such single points on r²SCAN+rVV10's structures, and not those methods' own minima or saddles. RPBE has no dispersion term, so can put a state that dispersion binds, as it does a large adsorbed molecule, far too high.", "search": "Paths were searched with the potential PET-MAD (PET-MAD-S 1.6, learned from r²SCAN without spin), with D3(BJ) added. From 2 choices of reacting atoms it relaxed 98 poses with the bonds half made, tried to climb from 4 of them to saddles, and drove the bonds from 26 other starts, and found 1 path. One of the lowest paths was then tried in DFT. Each saddle has a negative curvature in DFT, and was followed down on both sides. A lower path, or another reaction altogether, may exist. Any barrier between the gas and the path's start wasn't searched for in DFT.", "clusters": "A value “on a cluster” is the slab's in HSE06-D3(BJ), plus the named method's less HSE06-D3(BJ)'s on CH6N, which is cut from each structure around the reacting atoms, with H on its 3 cut bonds. A gas is its own cluster. Those runs are our DFT code's, all-electron and scalar-relativistic, with the functionals in x2c-TZVPPall with added diffuse functions, and with no counterpoise correction. CCSD(T) is on restricted Hartree–Fock orbitals, with a frozen core and frozen natural orbitals, in x2c-TZVPPall, and MP2 adds the step to x2c-QZVPPall with diffuse functions, without extrapolating. Whatever the cluster leaves out, such as most of a molecule's binding by dispersion, stays the hybrid's. As a test of the cut, the change from r²SCAN+rVV10 to HSE06-D3(BJ) in the barrier differs by 0.12 eV between cluster and slab, or 35% of that value.", "zero_point_terms": "They are harmonic, from the vibrations of 5 atoms at and around the reacting bonds, with all the others held. Each is for r²SCAN+rVV10's own states, and needn't suit a method whose value is between others."}, "known_errors": ["This sort of step missed our check against measurements. Against 3 measured activation energies for an H atom to take hydrogen from silicon or diamond, with zero-point terms added and the lowest of our mechanisms for each, r²SCAN+rVV10 was off by 0.15 eV on average (131% of their mean size), and too low in each. Most of that error is diamond's, as silicon has almost no barrier.", "In 94 random steps of this kind, a second search with two to four times the tries found a path more than 0.1 eV lower, or one with no barrier, in 6, where barriers averaged 1.0 eV. Six slower ones hadn't ended, and neither search can find a mechanism that wasn't among its routes.", "On our structures, mostly of non-metals, VASP's single points repeated 133 of r²SCAN+rVV10's barriers to 0.008 eV on average (1% of their mean size), and 159 reaction energies to 0.012 eV (1%). A finer k-mesh moved such values by under 0.01 eV on average (under 1%), and by 0.17 eV at most.", "Energies are electronic ones, extrapolated to no smearing, with no zero-point, thermal or entropy terms and no spin–orbit coupling. They hold for this slab and coverage, and the slab's size wasn't varied for this case."], "reacting_bonds": {"site_and_mechanism": "the radical bonds to the H atom", "bonds_to_form": ["H131–H129"], "bonds_to_break": ["N128–H129"]}, "outcome": "One saddle was found on the path.", "values": [{"quantity": "barrier", "definition": "The energy of the saddle less that of the path's start. That minimum lies above the reactants apart in ωB97M-V on a cluster, so there the rise from the gas is larger.", "eV": {"r²SCAN+rVV10": 0.34, "CCSD(T) on a cluster": 0.6, "HSE06-D3(BJ)": 0.4, "rev-vdW-DF2": 0.24, "RPBE": 0.21, "ωB97M-V on a cluster": 0.51}, "agreement": "The slab's 3 methods with dispersion span 0.16 eV, or 47% of r²SCAN+rVV10's value.", "zero_point_term_to_add_eV": {"r²SCAN+rVV10": -0.11}}, {"quantity": "saddle's energy from the gas", "definition": "The energy of the saddle less that of the reactants apart. It's negative where the saddle lies below the gas's level.", "eV": {"r²SCAN+rVV10": 0.19, "CCSD(T) on a cluster": 0.61, "HSE06-D3(BJ)": 0.41, "rev-vdW-DF2": 0.08, "RPBE": 0.28, "ωB97M-V on a cluster": 0.56}, "agreement": "The slab's 3 methods with dispersion agree on the sign, and span 0.33 eV, or 174% of r²SCAN+rVV10's value. RPBE, without dispersion, has the same sign as r²SCAN+rVV10.", "zero_point_term_to_add_eV": {"r²SCAN+rVV10": -0.06}}, {"quantity": "reverse barrier", "definition": "The energy of the saddle less that of the path's end.", "eV": {"r²SCAN+rVV10": 0.56, "CCSD(T) on a cluster": 0.82, "HSE06-D3(BJ)": 0.58, "rev-vdW-DF2": 0.49, "RPBE": 0.67, "ωB97M-V on a cluster": 0.75}, "agreement": "The slab's 3 methods with dispersion span 0.09 eV, or 16% of r²SCAN+rVV10's value.", "zero_point_term_to_add_eV": {"r²SCAN+rVV10": -0.01}}, {"quantity": "largest rise", "definition": "Each method's own largest rise from one state to a later one, between the reactants and the products, among the states that it calculated. In r²SCAN+rVV10 it's from the path's start to the saddle.", "eV": {"r²SCAN+rVV10": 0.34, "CCSD(T) on a cluster": 0.61, "HSE06-D3(BJ)": 0.41, "rev-vdW-DF2": 0.24, "RPBE": 0.28, "ωB97M-V on a cluster": 0.56}, "agreement": "The slab's 3 methods with dispersion span 0.17 eV, or 50% of r²SCAN+rVV10's value.", "zero_point_term_to_add_eV": {"r²SCAN+rVV10": -0.11}}, {"quantity": "adsorption energy", "definition": "The energy of the path's start less that of the reactants apart. It's negative where the gas binds, before it reacts. Only places near the reacting sites were searched.", "eV": {"r²SCAN+rVV10": -0.14, "CCSD(T) on a cluster": 0.01, "HSE06-D3(BJ)": 0.0, "rev-vdW-DF2": -0.17, "RPBE": 0.07, "ωB97M-V on a cluster": 0.04}, "agreement": "The slab's 3 methods with dispersion span 0.17 eV, or 121% of r²SCAN+rVV10's value. RPBE, without dispersion, has the opposite sign to r²SCAN+rVV10. ωB97M-V on a cluster has the opposite sign to r²SCAN+rVV10.", "zero_point_term_to_add_eV": {"r²SCAN+rVV10": 0.05}}, {"quantity": "reaction energy", "definition": "The energy of the products apart less that of the reactants apart. It's negative where the step releases energy. The surface after was relaxed from this path's end, and may not be in its lowest form.", "eV": {"r²SCAN+rVV10": -0.31, "CCSD(T) on a cluster": -0.15, "HSE06-D3(BJ)": -0.1, "rev-vdW-DF2": -0.35, "RPBE": -0.39, "ωB97M-V on a cluster": -0.12}, "agreement": "The slab's 3 methods with dispersion agree on the sign, and span 0.25 eV, or 81% of r²SCAN+rVV10's value. RPBE, without dispersion, has the same sign as r²SCAN+rVV10.", "zero_point_term_to_add_eV": {"r²SCAN+rVV10": -0.12}}, {"quantity": "reaction energy before anything leaves", "definition": "The energy of the path's end less that of the reactants apart.", "eV": {"r²SCAN+rVV10": -0.37, "CCSD(T) on a cluster": -0.21, "HSE06-D3(BJ)": -0.17, "rev-vdW-DF2": -0.41, "RPBE": -0.39, "ωB97M-V on a cluster": -0.19}, "agreement": "The slab's 3 methods with dispersion agree on the sign, and span 0.24 eV, or 65% of r²SCAN+rVV10's value. RPBE, without dispersion, has the same sign as r²SCAN+rVV10.", "zero_point_term_to_add_eV": {"r²SCAN+rVV10": -0.05}}, {"quantity": "desorption energy of what leaves", "definition": "The energy of the products apart less that of the path's end. It includes the surface's relaxation afterwards, and no barrier to it was searched for.", "eV": {"r²SCAN+rVV10": 0.06, "CCSD(T) on a cluster": 0.06, "HSE06-D3(BJ)": 0.07, "rev-vdW-DF2": 0.06, "RPBE": 0.0, "ωB97M-V on a cluster": 0.06}, "agreement": "The slab's 3 methods with dispersion agree on the sign, and span 0.01 eV.", "zero_point_term_to_add_eV": {"r²SCAN+rVV10": -0.07}}], "rate_constants": {"about": "log₁₀ of rates in s⁻¹ over one saddle at one site, by harmonic transition-state theory. Each takes its method's energies, and r²SCAN+rVV10's quantum vibrations of the atoms that the zero-point terms cover, with those under 50 cm⁻¹ raised to that. The spread is that of the methods with dispersion. It isn't the whole error, since tunnelling, other paths, anharmonic motion and the other atoms' entropy are left out. None is given where a barrier is too low for the theory, or from a molecule that the method binds by under 3kT. They haven't been checked against measurements, and aren't rates of growth or etching.", "tables": [{"of": "From the gas over the saddle. It's for a free site and an ideal gas at 1 Torr, and holds while adsorbed molecules mostly desorb again. None is given where they would mostly fill the site.", "rates": [{"celsius": 700, "log10_per_second": {"r²SCAN+rVV10": 4.5, "CCSD(T) on a cluster": 2.3, "HSE06-D3(BJ)": 3.3, "rev-vdW-DF2": 5.1, "RPBE": 4.0, "ωB97M-V on a cluster": 2.6}, "spread_in_decades": 2.8}, {"celsius": 900, "log10_per_second": {"r²SCAN+rVV10": 4.6, "CCSD(T) on a cluster": 2.8, "HSE06-D3(BJ)": 3.6, "rev-vdW-DF2": 5.1, "RPBE": 4.2, "ωB97M-V on a cluster": 3.0}, "spread_in_decades": 2.3}, {"celsius": 1100, "log10_per_second": {"r²SCAN+rVV10": 4.7, "CCSD(T) on a cluster": 3.1, "HSE06-D3(BJ)": 3.9, "rev-vdW-DF2": 5.1, "RPBE": 4.4, "ωB97M-V on a cluster": 3.3}, "spread_in_decades": 2.0}]}]}, "states": {"about": "All of these are r²SCAN+rVV10's, unless a key names another method. An atom's number is its place in the cell, and a bonded neighbour is any atom within about 1.3 times the sum of the covalent radii, which at a saddle can be a mere contact. Energies count from the surface before the step, with any arriving gas far away. An imaginary wavenumber is from DFT's curvature along a direction that the optimiser's model gave, so its size is a lower limit. Stiff vibrations are the harmonic ones above 1300 cm⁻¹, of the atoms around the reacting bonds alone. Atoms' moments are Hirshfeld's. A slab's gap and edges are those of the whole thin slab at its k-points, surface states and underside included, so they aren't the material's own. Those points omit Γ, so they can overstate even the slab's gap, and serve only to compare states. Where a molecule has no bound empty level, its LUMO is a state of its box. The dipole is the whole cell's, and is positive where its positive end is on top.", "in_order": [{"state": "the surface before the step", "is": "a minimum", "lengths_Å": {"N128–H129": 1.01}, "stiff_vibrations_per_cm": [1642, 3511, 3583], "bonded_neighbours_Å": {"N128": "H129 1.01, H130 1.01, C6 1.47", "H129": "N128 1.01"}, "bader_charges_e": {"N128": -1.05, "H129": 0.34}, "gap_eV": {"r²SCAN+rVV10": 3.36, "HSE06-D3(BJ)": 3.78}, "band_edges_from_the_vacuum_eV": {"r²SCAN+rVV10": {"highest_filled": -3.98, "lowest_empty": -0.63}, "HSE06-D3(BJ)": {"highest_filled": -4.43, "lowest_empty": -0.65}}, "dipole_e_Å": -0.06}, {"state": "the arriving gas", "is": "an atom of H", "bonded_neighbours_Å": {"H131": "none"}, "bader_charges_e": {"H131": 0.0}, "moments_muB": {"molecule": 1.0, "H131": 1.0}}, {"state": "the path's start", "is": "a minimum", "energy_eV": -0.14, "lengths_Å": {"H131–H129": 2.22, "N128–H129": 1.01}, "stiff_vibrations_per_cm": [1642, 3506, 3578], "bonded_neighbours_Å": {"N128": "H130 1.01, H129 1.01, C6 1.47", "H129": "N128 1.01", "H131": "none"}, "bader_charges_e": {"N128": -1.05, "H129": 0.35, "H131": -0.07}, "moments_muB": {"cell": 1.0, "H131": 0.7}, "gap_eV": {"r²SCAN+rVV10": 1.03, "HSE06-D3(BJ)": 1.88}, "dipole_e_Å": -0.19}, {"state": "the saddle", "is": "a saddle", "energy_eV": 0.19, "lengths_Å": {"H131–H129": 0.93, "N128–H129": 1.27}, "angles_deg": {"N128–H129–H131": 164}, "imaginary_wavenumber_per_cm": 1374, "stiff_vibrations_per_cm": [1436, 1720, 3447], "bonded_neighbours_Å": {"N128": "H130 1.02, H129 1.27, C6 1.46", "H129": "H131 0.93, N128 1.27", "H131": "H129 0.93"}, "bader_charges_e": {"N128": -0.88, "H129": 0.24, "H131": -0.15}, "moments_muB": {"cell": 1.0, "N128": 0.44, "H131": 0.31}, "gap_eV": {"r²SCAN+rVV10": 0.62, "HSE06-D3(BJ)": 1.44}, "dipole_e_Å": -0.22}, {"state": "the path's end", "is": "a minimum", "energy_eV": -0.37, "lengths_Å": {"H131–H129": 0.75, "N128–H129": 2.72}, "stiff_vibrations_per_cm": [3412, 4361], "bonded_neighbours_Å": {"N128": "H130 1.02, C6 1.44", "H129": "H131 0.75", "H131": "H129 0.75"}, "bader_charges_e": {"N128": -0.79, "H129": 0.02, "H131": -0.03}, "moments_muB": {"cell": 1.0, "N128": 0.73}, "gap_eV": {"r²SCAN+rVV10": 0.94, "HSE06-D3(BJ)": 1.88}, "dipole_e_Å": -0.21}, {"state": "the surface after the step", "is": "a minimum", "stiff_vibrations_per_cm": [3412], "bonded_neighbours_Å": {"N128": "H130 1.02, C6 1.44"}, "bader_charges_e": {"N128": -0.79}, "moments_muB": {"cell": 1.0, "N128": 0.73}, "gap_eV": {"r²SCAN+rVV10": 0.99, "HSE06-D3(BJ)": 1.93}, "band_edges_from_the_vacuum_eV": {"r²SCAN+rVV10": {"highest_filled": -4.24, "lowest_empty": -3.25}, "HSE06-D3(BJ)": {"highest_filled": -4.67, "lowest_empty": -2.73}}, "dipole_e_Å": -0.19}, {"state": "the leaving gas", "is": "a molecule of H₂", "lengths_Å": {"H131–H129": 0.74}, "stiff_vibrations_per_cm": [4429], "bonded_neighbours_Å": {"H129": "H131 0.74", "H131": "H129 0.74"}, "bader_charges_e": {"H129": 0.0, "H131": 0.0}, "homo_lumo_gap_eV": {"r²SCAN+rVV10": 10.91, "HSE06-D3(BJ)": 11.48}}]}, "structures": {"about": "Positions in Å of the reacting groups and the atoms that hold them, with the vacuum along +z. The slab is periodic in its plane, so two bonded atoms may be printed a cell apart. The minima and saddles are r²SCAN+rVV10's.", "the path's start": "C6 2.52 2.90 11.73; N128 2.60 2.86 13.20; H129 2.55 3.79 13.60; H130 1.82 2.35 13.59; H131 1.14 5.36 14.28", "the saddle": "C6 2.52 2.92 11.74; N128 2.62 2.81 13.19; H129 2.61 3.86 13.90; H130 1.75 2.41 13.54; H131 2.36 4.60 14.42", "the path's end": "C6 2.53 2.92 11.73; N128 2.60 2.94 13.16; H129 2.79 4.89 15.06; H130 1.72 2.56 13.53; H131 2.58 5.42 15.54"}, "run_times": ["relaxations with the learned potential PET-MAD and D3(BJ) (130 atoms): 70 s on 8 vCPUs (AMD EPYC).", "search for the step's paths with the learned potential PET-MAD and D3(BJ) (131 atoms): 3,518 s on 16 vCPUs (Intel Xeon).", "r²SCAN+rVV10 relaxation in our DFT code, with the learned potential PET-MAD choosing the steps, 3 runs (129 to 131 atoms): 45 to 265 s each on 16 vCPUs (AMD EPYC, Intel Xeon).", "r²SCAN+rVV10 single point in our DFT code, with a search for lower electronic states, 6 runs (129 to 131 atoms): 95 to 280 s each on 16 vCPUs (AMD EPYC, Intel Xeon, Intel Xeon 6975P-C).", "r²SCAN+rVV10 relaxation of a molecule in our DFT code, with the learned potential PET-MAD choosing the steps, 2 runs (1 to 2 atoms): 35 to 45 s each on 8 vCPUs (AMD EPYC, Intel Xeon).", "r²SCAN+rVV10 single point of a molecule in our DFT code, with a search for lower electronic states, 2 runs (1 to 2 atoms): 19 to 34 s each on 8 vCPUs (AMD EPYC).", "r²SCAN+rVV10 search for saddles and their ends in our DFT code, with the learned potential PET-MAD choosing the steps (131 atoms): 788 s on 16 vCPUs (AMD EPYC).", "rev-vdW-DF2 single point of a molecule in our DFT code, with a search for lower electronic states, 2 runs (1 to 2 atoms): 10 to 11 s each on 8 vCPUs (AMD EPYC).", "RPBE single point of a molecule in our DFT code, with a search for lower electronic states, 2 runs (1 to 2 atoms): 7 s each on 8 vCPUs (AMD EPYC).", "HSE06-D3(BJ) single point of a molecule in our DFT code, with a search for lower electronic states, 2 runs (1 to 2 atoms): 8 to 11 s each on 8 vCPUs (AMD EPYC).", "rev-vdW-DF2 single point in our DFT code, with a search for lower electronic states (130 atoms): 54 s on 16 vCPUs (Intel Xeon).", "RPBE single point in our DFT code, with a search for lower electronic states (130 atoms): 83 s on 16 vCPUs (Intel Xeon).", "HSE06-D3(BJ) single point in our DFT code, with a search for lower electronic states (130 atoms): 15 s on one H100.", "rev-vdW-DF2 single points on 4 structures in our DFT code, with a search for lower electronic states (131 atoms): 1,013 s on 16 vCPUs (Intel Xeon).", "RPBE single points on 4 structures in our DFT code, with a search for lower electronic states (131 atoms): 567 s on 16 vCPUs (Intel Xeon).", "HSE06-D3(BJ) single points on 4 structures in our DFT code, with a search for lower electronic states (131 atoms): 84 s on one H100.", "r²SCAN+rVV10 force constants by finite differences in our DFT code, 5 runs (129 to 131 atoms): 239 to 526 s each on 16 vCPUs (AMD EPYC, Intel Xeon).", "r²SCAN+rVV10 force constants by finite differences in our DFT code, 2 runs (1 to 2 atoms): 24 to 25 s each on 8 vCPUs (AMD EPYC).", "single points of a molecule or a capped cluster in HSE06-D3(BJ), ωB97M-V, r²SCAN+rVV10, in a triple-zeta basis, in our DFT code, 7 runs (1 to 8 atoms): 3 to 8 s each on 8 vCPUs (AMD EPYC).", "CCSD(T) of a molecule or a capped cluster in a triple-zeta basis, with MP2 in a quadruple-zeta one, in our DFT code, 7 runs (1 to 8 atoms): 2 to 16 s each on 8 vCPUs (AMD EPYC, Intel Xeon)."]}